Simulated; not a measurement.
{"material": "amorphous SiO₂/largely crystalline HfO₂ with an oxide layer of 75% Ti and 25% Tb", "family": "dipole layers between amorphous silica and largely crystalline hafnia", "design": {"dopant": "Tb", "codopant": "Ti", "share": 75}, "added_cations_1e14_per_cm2": {"Tb": 1.81, "Ti": 5.44}, "method": "Learned potentials made this structure. NEP89 quenched the two films, and PET-MAD relaxed them, and then, with every mass set to 25 u, melted the middle of the stack at 5000 K, held it at 3200 K for 4.5 ps, cooled it to 1400 K in 9 ps and then to 100 K, and relaxed it. r²SCAN in our DFT code at 500 eV (PAW, Γ point, dipole correction) then relaxed it for up to 12 steps, towards 0.12 eV/Å. Atoms tagged 0 stayed where the potentials put them, and those tagged 2 moved as one body. The undoped stacks' and crystalline oxides' values were calculated beforehand in our DFT code, with the same PAW files. A threshold shift is the vacuum step of a blank, which is the same stack with a layer of HfO₂, less this stack's. The learned potential is poor for open 4f shells, so it melted Y in place of Tb, and only the DFT relaxation tells the two apart. There Tb is trivalent, with its 4f electrons held in the core, so their levels are left out of the gap.", "check_against_measurements": "This method missed its check: for six elements, differences between mean shifts were 0.32 V off, where 0.25 was allowed and predicting no change gives 0.44. That supports a large change's direction, and not its size. The other quantities are unchecked. No measured shift was compared for Tb. Measured with Ti alone, in other stacks: about +0.25 V for 1 nm of its oxide (Maeng et al., Applied Physics Letters 96, 082905, 2010).", "limits": "There is no silicon channel, gate metal or fixed charge, and the layer was put at the interface by hand. The potentials have no explicit long-range electrostatics. PET-MAD's energies favour large dipoles more than r²SCAN's do, so it probably exaggerates differences between layers. The slab's free faces can set its gap. The melt's height is fixed by an assumed volume for each oxide, which the added thickness mostly repeats.", "note": "This is one small glass. Its step scatters from glass to glass by 0.6 to 1.2 V, depending on the layer, so only the mean of many is a prediction. A state's shares are as our DFT code divides it among the atoms, and another division would give other shares.", "caution": "Some of these results are doubtful; see the notes after them.", "zero_of_the_shifts": "The blank only adds HfO₂ to HfO₂, which should shift nothing, yet its vacuum step lies 0.26 ± 0.05 V from that of the stack with no layer, for an unknown cause. So the zero of these shifts is unsure by about that much, and those from the blank were mostly more negative than the measured ones. This layer's mean shift is negative from the blank and positive from the stack with no layer, so the calculation doesn't show which way it moves a threshold.", "threshold_shift_of_all_cells_V": {"mean": -0.127, "standard_error": 0.06, "cells": 128, "mean_from_the_stack_with_no_layer": 0.138}, "r2SCAN": {"vacuum_step_hafnia_less_silica_eV": -1.031, "slab_gap_eV": 3.206, "highest_filled_state_shares": {"O": 0.94, "Si": 0.0, "Hf": 0.05, "Ti": 0.01, "Tb": 0.0}, "lowest_empty_state_shares": {"O": 0.19, "Si": 0.0, "Hf": 0.03, "Ti": 0.78, "Tb": 0.0}, "threshold_shift_V": 0.024, "largest_force_left_eV_per_angstrom": 0.039, "dopants": {"Tb": {"effective_coordination_number": 6.21, "oxygen_bond_angstrom": 2.306, "share_of_its_oxygens_on_Si": 0.17, "share_of_its_oxygens_on_Hf": 0.58}, "Ti": {"effective_coordination_number": 3.91, "oxygen_bond_angstrom": 1.85, "share_of_its_oxygens_on_Si": 0.19, "share_of_its_oxygens_on_Hf": 0.57}}, "Si_O_Si_bridges": 45, "oxygens_on_one_Si": 6, "O_O_bonds": 0}, "structure_from_the_learned_potentials": {"cell_angstrom": [10.5, 10.5, 29.0], "elements": "O Si O Si O O O O O O Si O Si O O O O Si O Si O O O Si O O Si O O O O Si Si Si O O Si O Si O O O O O O O Si Si Si O Si O Si Si O Si O O O O Si O Si Si O O O O O O Si O O Hf O O Hf Hf Hf Hf O Hf O O Hf O Hf Hf Hf Hf O Hf O O O Hf O O Hf Hf O O O O O O O O O O O Hf Hf O O O O O Hf O Hf Hf O Hf Hf O O O Hf O O O O O O O Hf O O O O O O O O O O Ti Ti O O Ti O O Ti O O Ti Ti O Tb O Tb O O O O", "tags": "01110011101001001010010001100110000011100011000111010000011110111111101121121222211212222111122112211222212212121121222121121112222112111112121111111111111111111111111", "positions_angstrom": [[3.092, 1.121, 7.66], [9.871, 8.82, 11.507], [5.306, 6.097, 9.812], [7.324, 10.16, 10.669], [2.183, 6.984, 5.868], [3.866, 6.94, 7.909], [2.148, 2.272, 9.592], [10.183, 7.705, 10.368], [4.49, 2.511, 11.26], [9.058, 6.115, 8.578], [2.026, 10.192, 11.298], [5.565, 9.463, 7.501], [1.804, 0.98, 8.625], [0.404, 5.135, 10.066], [3.583, 2.873, 5.846], [0.832, 9.074, 6.507], [8.961, 2.51, 10.893], [8.568, 6.41, 7.067], [1.793, 10.233, 9.676], [7.041, 9.083, 8.063], [3.903, 4.361, 8.143], [9.083, 8.171, 12.77], [1.005, 6.893, 8.18], [4.42, 4.039, 6.628], [9.868, 6.897, 6.178], [4.83, 7.406, 12.265], [5.866, 3.394, 11.531], [9.535, 0.22, 5.499], [8.294, 2.97, 8.128], [2.228, 1.183, 11.907], [3.416, 9.484, 11.647], [8.001, 0.454, 6.032], [0.483, 0.132, 6.234], [3.167, 1.306, 6.055], [6.786, 10.088, 5.294], [8.024, 4.979, 6.445], [1.671, 5.127, 11.071], [2.432, 2.979, 18.168], [8.046, 6.927, 12.769], [7.524, 7.674, 7.309], [7.779, 2.079, 5.853], [0.487, 0.898, 7.68], [6.969, 8.952, 9.641], [0.09, 5.326, 14.77], [7.997, 10.326, 7.561], [5.934, 3.531, 6.835], [3.774, 6.914, 6.265], [7.837, 2.527, 9.673], [2.854, 2.412, 11.066], [0.772, 9.455, 11.986], [7.532, 3.424, 6.777], [5.445, 4.86, 12.079], [3.947, 5.738, 9.016], [5.308, 9.598, 5.904], [4.627, 8.132, 5.553], [0.841, 7.464, 6.656], [4.285, 0.281, 5.487], [6.642, 3.549, 10.1], [7.141, 1.053, 9.851], [8.91, 10.0, 10.968], [8.641, 2.447, 12.53], [4.343, 5.45, 5.801], [10.416, 6.492, 9.324], [5.642, 6.322, 11.379], [7.158, 6.885, 11.426], [1.062, 5.758, 12.45], [2.229, 3.755, 11.667], [2.843, 5.838, 10.215], [6.339, 9.985, 11.947], [1.712, 0.873, 5.422], [10.28, 5.075, 13.23], [0.733, 8.199, 15.412], [3.826, 3.115, 21.7], [7.045, 8.463, 18.013], [4.949, 2.724, 17.651], [9.026, 8.362, 23.654], [1.177, 1.064, 17.658], [10.323, 3.11, 23.282], [2.412, 8.363, 22.181], [5.075, 3.111, 23.284], [6.547, 10.111, 21.892], [6.597, 1.256, 18.51], [5.417, 9.826, 18.248], [9.076, 6.61, 21.696], [9.498, 10.044, 19.65], [9.026, 1.364, 23.654], [10.323, 6.61, 23.282], [10.324, 10.11, 23.283], [7.66, 1.361, 22.178], [1.349, 4.852, 18.305], [3.093, 8.367, 19.955], [3.914, 2.993, 19.573], [5.879, 8.144, 16.313], [9.075, 10.11, 21.697], [3.777, 8.364, 23.657], [6.688, 5.18, 18.485], [6.33, 5.007, 16.442], [3.777, 4.867, 23.658], [2.411, 4.864, 22.182], [3.877, 6.512, 19.526], [5.099, 4.685, 19.594], [0.967, 4.861, 23.704], [3.777, 1.364, 23.657], [9.027, 4.862, 23.655], [1.298, 6.613, 21.893], [8.595, 9.076, 16.13], [9.077, 3.111, 21.696], [6.22, 8.36, 23.702], [7.948, 1.482, 20.076], [6.548, 3.11, 21.893], [1.971, 1.874, 15.856], [5.074, 10.11, 23.283], [8.391, 0.591, 15.405], [7.891, 8.369, 19.985], [6.219, 1.36, 23.705], [10.444, 4.882, 19.788], [1.298, 3.111, 21.895], [1.298, 10.113, 21.894], [7.661, 4.861, 22.179], [7.49, 3.156, 18.144], [2.41, 1.362, 22.182], [9.457, 6.701, 19.608], [8.013, 10.263, 18.271], [7.66, 8.361, 22.179], [3.791, 10.229, 19.529], [5.678, 7.016, 18.78], [5.146, 1.345, 19.883], [3.826, 10.112, 21.698], [5.074, 6.61, 23.282], [6.547, 6.61, 21.892], [3.826, 6.614, 21.698], [7.957, 4.913, 20.024], [10.041, 1.131, 16.251], [0.969, 8.361, 23.706], [8.121, 6.699, 17.974], [2.6, 1.29, 20.068], [9.221, 3.139, 19.462], [10.421, 1.397, 19.315], [10.356, 3.48, 17.688], [0.969, 1.36, 23.706], [2.602, 4.822, 20.038], [6.219, 4.86, 23.704], [0.312, 9.724, 17.871], [10.455, 8.335, 19.991], [3.219, 8.367, 16.449], [2.106, 4.405, 16.132], [0.248, 6.637, 17.727], [10.231, 8.3, 16.755], [3.294, 3.009, 16.333], [8.047, 2.848, 15.356], [4.266, 6.288, 14.838], [4.391, 9.518, 16.322], [4.787, 3.029, 15.15], [8.762, 1.104, 13.457], [5.869, 6.527, 15.368], [9.906, 3.416, 13.156], [8.913, 5.592, 12.608], [4.838, 9.179, 12.686], [6.359, 3.022, 16.07], [3.055, 0.18, 17.647], [10.438, 3.236, 15.532], [6.62, 1.049, 16.377], [2.23, 6.566, 15.626], [7.017, 2.825, 12.565], [7.127, 6.869, 14.082], [2.913, 6.129, 17.85], [4.589, 9.675, 14.435]]}, "structure_after_r2SCAN": {"cell_angstrom": [10.5, 10.5, 29.0], "elements": "O Si O Si O O O O O O Si O Si O O O O Si O Si O O O Si O O Si O O O O Si Si Si O O Si O Si O O O O O O O Si Si Si O Si O Si Si O Si O O O O Si O Si Si O O O O O O Si O O Hf O O Hf Hf Hf Hf O Hf O O Hf O Hf Hf Hf Hf O Hf O O O Hf O O Hf Hf O O O O O O O O O O O Hf Hf O O O O O Hf O Hf Hf O Hf Hf O O O Hf O O O O O O O Hf O O O O O O O O O O Ti Ti O O Ti O O Ti O O Ti Ti O Tb O Tb O O O O", "tags": "01110011101001001010010001100110000011100011000111010000011110111111101121121222211212222111122112211222212212121121222121121112222112111112121111111111111111111111111", "positions_angstrom": [[3.092, 1.121, 7.66], [9.92, 8.814, 11.466], [5.338, 6.038, 9.768], [7.38, 10.142, 10.638], [2.183, 6.984, 5.868], [3.866, 6.94, 7.909], [2.156, 2.262, 9.597], [10.242, 7.662, 10.377], [4.534, 2.478, 11.244], [9.058, 6.115, 8.578], [2.067, 10.169, 11.273], [5.565, 9.463, 7.501], [1.804, 0.98, 8.625], [0.438, 5.107, 10.061], [3.583, 2.873, 5.846], [0.832, 9.074, 6.507], [9.019, 2.478, 10.794], [8.568, 6.41, 7.067], [1.789, 10.228, 9.661], [7.041, 9.083, 8.063], [3.903, 4.361, 8.143], [9.086, 8.177, 12.708], [1.005, 6.893, 8.18], [4.42, 4.039, 6.628], [9.868, 6.897, 6.178], [4.921, 7.372, 12.174], [5.918, 3.343, 11.509], [9.535, 0.22, 5.499], [8.294, 2.97, 8.128], [2.281, 1.155, 11.9], [3.47, 9.45, 11.543], [8.001, 0.454, 6.032], [0.483, 0.132, 6.234], [3.167, 1.306, 6.055], [6.786, 10.088, 5.294], [8.024, 4.979, 6.445], [1.711, 5.107, 11.063], [2.645, 2.715, 17.889], [8.112, 6.882, 12.661], [7.524, 7.674, 7.309], [7.779, 2.079, 5.853], [0.487, 0.898, 7.68], [6.964, 8.938, 9.635], [0.132, 5.145, 14.734], [7.997, 10.326, 7.561], [5.934, 3.531, 6.835], [3.774, 6.914, 6.265], [7.849, 2.5, 9.641], [2.9, 2.386, 11.052], [0.817, 9.436, 11.976], [7.532, 3.424, 6.777], [5.537, 4.819, 12.056], [3.947, 5.738, 9.016], [5.308, 9.598, 5.904], [4.627, 8.132, 5.553], [0.841, 7.464, 6.656], [4.285, 0.281, 5.487], [6.663, 3.522, 10.072], [7.148, 1.033, 9.836], [8.979, 9.969, 10.849], [8.723, 2.375, 12.422], [4.343, 5.45, 5.801], [10.43, 6.459, 9.32], [5.726, 6.264, 11.317], [7.248, 6.808, 11.305], [1.13, 5.722, 12.461], [2.294, 3.74, 11.65], [2.865, 5.851, 10.221], [6.447, 9.969, 11.95], [1.712, 0.873, 5.422], [10.328, 5.001, 13.188], [0.789, 7.96, 15.101], [4.081, 2.854, 21.421], [7.252, 8.228, 17.696], [5.138, 2.436, 17.375], [9.282, 8.1, 23.375], [1.352, 0.783, 17.405], [10.579, 2.849, 23.004], [2.667, 8.102, 21.903], [5.331, 2.85, 23.005], [6.802, 9.85, 21.613], [6.806, 1.012, 18.264], [5.612, 9.576, 18.006], [9.331, 6.349, 21.418], [9.708, 9.761, 19.374], [9.282, 1.102, 23.375], [10.578, 6.349, 23.003], [10.58, 9.849, 23.004], [7.916, 1.1, 21.9], [1.576, 4.567, 18.038], [3.335, 8.1, 19.68], [4.134, 2.742, 19.293], [5.943, 7.889, 16.102], [9.331, 9.849, 21.418], [4.033, 8.103, 23.379], [6.923, 4.951, 18.212], [6.46, 4.755, 16.202], [4.032, 4.606, 23.38], [2.666, 4.603, 21.904], [4.108, 6.245, 19.24], [5.332, 4.421, 19.289], [1.223, 4.6, 23.426], [4.032, 1.103, 23.378], [9.282, 4.601, 23.376], [1.554, 6.352, 21.615], [8.683, 8.805, 15.935], [9.332, 2.85, 21.417], [6.475, 8.099, 23.424], [8.17, 1.249, 19.805], [6.804, 2.849, 21.615], [2.17, 1.567, 15.597], [5.33, 9.849, 23.005], [8.558, 0.358, 15.163], [8.14, 8.11, 19.69], [6.474, 1.1, 23.426], [10.678, 4.616, 19.509], [1.553, 2.85, 21.616], [1.553, 9.852, 21.615], [7.917, 4.6, 21.9], [7.696, 2.908, 17.866], [2.666, 1.101, 21.904], [9.689, 6.436, 19.329], [8.2, 10.025, 18.029], [7.916, 8.1, 21.9], [4.02, 9.976, 19.287], [5.908, 6.761, 18.516], [5.365, 1.105, 19.632], [4.081, 9.851, 21.42], [5.33, 6.349, 23.004], [6.802, 6.349, 21.613], [4.082, 6.353, 21.42], [8.197, 4.663, 19.742], [10.21, 0.852, 16.005], [1.224, 8.1, 23.428], [8.359, 6.468, 17.681], [2.826, 1.038, 19.794], [9.439, 2.875, 19.184], [10.636, 1.118, 19.063], [10.586, 3.165, 17.433], [1.224, 1.099, 23.428], [2.837, 4.554, 19.76], [6.474, 4.599, 23.426], [0.477, 9.451, 17.585], [10.692, 8.059, 19.696], [3.275, 8.117, 16.202], [2.265, 4.097, 15.831], [0.497, 6.37, 17.427], [10.353, 8.01, 16.493], [3.489, 2.721, 16.057], [8.23, 2.591, 15.137], [4.334, 6.012, 14.589], [4.467, 9.263, 16.162], [4.968, 2.768, 14.886], [8.932, 0.979, 13.238], [5.912, 6.276, 15.17], [9.984, 3.354, 13.008], [9.007, 5.566, 12.531], [4.905, 9.14, 12.577], [6.545, 2.768, 15.835], [3.247, -0.094, 17.413], [10.719, 2.934, 15.262], [6.816, 0.8, 16.134], [2.293, 6.302, 15.383], [7.096, 2.745, 12.501], [7.176, 6.764, 13.943], [3.146, 5.827, 17.564], [4.656, 9.585, 14.307]]}, "notes_on_the_results": {"known_limit": "Where our DFT code holds a lanthanide's 4f shell in the core, it uses pslibrary's PAW files with an added f projector. That projector was set by agreement with VASP, so a repeat in VASP isn't wholly independent. "}, "run_times": ["melt and quench of 2 cells with the learned potential PET-MAD, 64 runs (167 atoms): 2,082 to 5,155 s each on 4 vCPUs (AMD EPYC, Intel Xeon).", "r²SCAN relaxation in our DFT code, 128 runs (167 atoms): 120 to 1,335 s each on 16 vCPUs (AMD EPYC, Intel Xeon).", "HSE06 single point in our DFT code, 4 runs (167 atoms): 457 to 1,070 s each on 16 vCPUs (AMD EPYC, Intel Xeon)."]}